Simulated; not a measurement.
{"formula": "CeSb3S6", "space_group": "P2_1/m", "property": "electric field gradients and quadrupole couplings", "method": {"name": "r²SCAN+rVV10", "program": "dft", "known_error": "In our tests on 74 crystals, none a known magnet or with a U, 83 quadrupole couplings lay typically 10% from the measured ones, but small ones can be far off, and in four salts with nearly degenerate d orbitals Fe's Mössbauer splittings were mostly 1.6 to 3 times too large."}, "notes": ["The gradients are for atoms at rest. Vzz is the tensor's principal value of largest size. A coupling is the size of eQVzz/h, for the isotope's tabulated quadrupole moment Q (Stone, IAEA, INDC(NDS)-0833, 2021). A site's number counts its element's sites in the structure's order.", "Spin–orbit coupling is left out, which can move the gradients at and beside Ce and Sb. In our tests it moved some heavy elements' by next to nothing, and Bi's in Bi₂Se₃ by over half.", "The gradients are those of the magnetic state, whose order, uneven filling of the orbitals or slight distortion can give a site a gradient or an asymmetry that the structure's symmetry forbids. Where it makes a site's atoms differ, the largest is given. An NQR line leaves out the hyperfine field of that order, which would split it.", "The remaining notes are on the crystal's structure and ground state.", "r²SCAN leaves the 4f electron of trivalent Ce at the Fermi level, which can make an insulator a metal. A partly filled 4f shell has several states in r²SCAN, and a calculation can end in one that is up to 0.1 eV per atom above the lowest.", "The ground state's two gaps alone don't show whether spin–orbit coupling has inverted the bands.", "Beside the open 4f shell of trivalent Ce, Eu or Yb, the gap in r²SCAN+rVV10 usually opens at the 4f levels, and was 4 to 8 times too narrow in our tests on five oxides.", "r²SCAN+rVV10 can choose the wrong magnetic order, or give one to a crystal that really has none."], "caution": "Some of these results are doubtful; see the notes after them.", "structure": {"cell": {"a": 11.372, "b": 3.876, "c": 11.613, "beta": 99.63}, "sites": [["Ce", "2e", 0.1847, 0.25, 0.0248], ["Sb", "2e", 0.3368, 0.25, 0.415], ["Sb", "2e", 0.5819, 0.25, 0.1637], ["Sb", "2e", 0.9733, 0.25, 0.699], ["S", "2e", 0.1212, 0.25, 0.447], ["S", "2e", 0.2724, 0.25, 0.7901], ["S", "2e", 0.6214, 0.25, 0.4432], ["S", "2e", 0.619, 0.25, 0.9611], ["S", "2e", 0.7881, 0.25, 0.7805], ["S", "2e", 0.9594, 0.25, 0.1189]], "relaxed_in": "r²SCAN+rVV10", "starting_structure": "a calculated one from the Alexandria database"}, "values": {"sites": {"Ce": {"Vzz_1e21_V_per_m2": null}, "Sb1": {"Vzz_1e21_V_per_m2": -17.9, "asymmetry": 0.45, "Vzz_axis": "at 61° to its shortest bond (to S)", "isotope": "121Sb", "quadrupole_coupling_size_MHz": 235, "highest_NQR_line_MHz": 68.1}, "Sb2": {"Vzz_1e21_V_per_m2": -23.3, "asymmetry": 0.23, "Vzz_axis": "at 37° to its shortest bond (to S)", "isotope": "121Sb", "quadrupole_coupling_size_MHz": 307, "highest_NQR_line_MHz": 91.0}, "Sb3": {"Vzz_1e21_V_per_m2": -23.8, "asymmetry": 0.12, "Vzz_axis": "at 12° to its shortest bond (to S)", "isotope": "121Sb", "quadrupole_coupling_size_MHz": 312, "highest_NQR_line_MHz": 93.3}, "S1": {"Vzz_1e21_V_per_m2": 5.46, "asymmetry": 0.98, "isotope": "33S", "quadrupole_coupling_size_MHz": 9.16, "highest_NQR_line_MHz": 5.26}, "S2": {"Vzz_1e21_V_per_m2": -13.9, "asymmetry": 0.5, "isotope": "33S", "quadrupole_coupling_size_MHz": 23.3, "highest_NQR_line_MHz": 12.1}, "S3": {"Vzz_1e21_V_per_m2": -13.7, "asymmetry": 0.48, "isotope": "33S", "quadrupole_coupling_size_MHz": 23.0, "highest_NQR_line_MHz": 11.9}, "S4": {"Vzz_1e21_V_per_m2": 10.3, "asymmetry": 0.4, "isotope": "33S", "quadrupole_coupling_size_MHz": 17.3, "highest_NQR_line_MHz": 8.9}, "S5": {"Vzz_1e21_V_per_m2": 10.7, "asymmetry": 0.42, "isotope": "33S", "quadrupole_coupling_size_MHz": 18.0, "highest_NQR_line_MHz": 9.26}, "S6": {"Vzz_1e21_V_per_m2": -5.39, "asymmetry": 0.54, "isotope": "33S", "quadrupole_coupling_size_MHz": 9.04, "highest_NQR_line_MHz": 4.74}}}, "ground_state": {"method": "r²SCAN+rVV10", "program": "dft", "energy_above_hull_meV_per_atom": 10, "magnetic_order": "ferromagnetic", "kind_of_order_is_decided_in_this_method": false}, "notes_on_the_results": {"notes": ["In 10²¹ V/m², Vzz comes out as +3.35 (asymmetry 0.43) at Ce. That isn't given as a value, since the f shell may be partly filled, and this calculation can't be relied on for which of its orbitals are filled.", "By Löwdin's projections, Sb1's p orbital along the axis of Vzz holds 0.90 electrons, and the two across it 0.74 each on average; Sb2's p orbital along the axis of Vzz holds 0.94 electrons, and the two across it 0.73 each on average; Sb3's p orbital along the axis of Vzz holds 0.87 electrons, and the two across it 0.73 each on average. These counts move charge from anions to cations, so they compare only between sites with like neighbours, and to about 0.03 electron. In our tests such counts followed large changes of a gradient, but not always those of about 10%.", "Where the asymmetry is near 1, Vzz's sign and axis say little.", "The remaining notes are on the crystal's structure and ground state.", "The magnetic order is undecided, since the lowest states are too close to rank with confidence.", "A distortion to a lower symmetry shifts atoms by up to 0.02 Å, which is averaged out in the structure that is given."]}, "run_times": {"this_property": ["r²SCAN+rVV10 single point with electric field gradients, with its SCF unconverged, 2 runs (40 atoms, 48 k-points, spin-polarised): 26 to 42 min each on 16 vCPUs (Intel Xeon).", "r²SCAN+rVV10 single point with electric field gradients (40 atoms, 48 k-points, spin-polarised): 33 min on 32 vCPUs (Intel Xeon).", "r²SCAN+rVV10 single point, with its SCF unconverged (40 atoms, 48 k-points, spin-polarised): 23 min on 16 vCPUs (Intel Xeon).", "r²SCAN+rVV10 single point (40 atoms, 48 k-points, spin-polarised): 30 min on 32 vCPUs (Intel Xeon).", "Together these used 58 vCPU-hours."]}}